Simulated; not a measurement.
{"material": "amorphous Si₆₈Zn₃₂ oxide", "nominal_atomic_percent": {"O": 62.69, "Si": 25.37, "Zn": 11.94}, "how_its_cells_were_made": "The learned potential PET-MAD-S 1.6 cooled 6 melts of about 100 atoms (starting temperature 3800 to 4400 K) at 84 to 96 K/ps, with its pressure corrected to DFT's, to 45% of their starting temperature, and then to 300 K in a few ps. VASP, in r²SCAN+rVV10 without spin, then relaxed each glass's atoms and volume at 0 K. Springs kept the hot anions from pairing. So fast a quench leaves more disorder than a real glass has, and the composition may really crystallise or unmix.", "cell": "Number 6 of 6. One cell's values scatter about the glass's.", "atoms_in_the_cell": {"O": 64, "Si": 26, "Zn": 12}, "structure": {"method": "A learned potential's quench, last relaxed in r²SCAN+rVV10 by our DFT code.", "cubic_cell_side_angstrom": 11.328, "positions_angstrom": {"O": [[10.13, 1.41, 1.61], [0.81, 4.47, 2.05], [2.21, 11.01, 9.68], [7.75, 0.95, 0.43], [2.56, 3.68, 3.88], [0.31, 2.57, 9.06], [3.19, 10.37, 6.28], [5.73, 11.25, 5.94], [7.32, 11.08, 9.4], [8.66, 6.19, 7.94], [5.17, 3.55, 3.58], [2.36, 8.49, 8.87], [8.26, 6.01, 5.28], [1.08, 5.89, 5.39], [3.61, 1.89, 10.48], [2.62, 1.77, 8.07], [7.55, 4.2, 1.26], [7.64, 4.05, 6.71], [4.67, 8.13, 2.34], [8.2, 10.67, 3.74], [0.33, 1.46, 6.65], [0.95, 10.69, 4.78], [6.19, 6.61, 0.92], [0.87, 1.88, 3.07], [9.79, 6.09, 2.01], [10.61, 8.3, 0.79], [0.08, 3.66, 4.6], [9.7, 8.55, 3.24], [3.14, 7.04, 4.2], [0.13, 9.51, 9.95], [7.02, 7.9, 9.02], [3.12, 6.93, 6.8], [6.25, 6.93, 6.69], [7.59, 8.46, 4.89], [9.96, 3.42, 10.96], [4.69, 0.17, 8.94], [1.28, 1.75, 0.51], [3.7, 5.36, 2.23], [1.4, 8.43, 5.61], [3.51, 2.82, 1.57], [0.68, 7.6, 2.79], [10.26, 4.82, 6.55], [0.68, 10.83, 1.87], [9.1, 10.1, 11.09], [2.52, 6.57, 0.18], [7.82, 1.39, 6.76], [5.64, 9.12, 0.14], [1.36, 3.83, 6.98], [7.82, 1.94, 3.49], [5.84, 6.63, 4.16], [0.16, 5.72, 10.57], [7.93, 5.79, 10.44], [9.67, 1.0, 9.89], [9.49, 7.85, 9.78], [5.28, 9.22, 7.46], [2.31, 4.06, 10.85], [9.06, 3.08, 8.52], [0.9, 10.16, 7.51], [2.29, 5.83, 9.0], [4.61, 7.08, 8.85], [4.8, 8.96, 4.83], [5.54, 4.6, 10.92], [7.28, 8.64, 2.24], [6.41, 2.51, 8.57]], "Si": [[8.72, 5.25, 6.64], [2.59, 2.66, 0.26], [0.37, 4.55, 5.93], [10.12, 2.54, 9.62], [10.17, 8.94, 10.74], [1.62, 9.97, 6.07], [2.18, 7.04, 5.51], [6.99, 7.0, 5.25], [1.38, 9.78, 9.01], [1.13, 2.37, 7.67], [3.82, 3.86, 2.84], [4.61, 7.66, 3.88], [7.75, 2.74, 7.65], [1.71, 5.56, 10.49], [5.99, 8.21, 1.37], [5.8, 7.77, 7.98], [8.44, 0.14, 10.51], [10.47, 7.51, 2.19], [8.3, 6.92, 9.31], [1.06, 3.53, 3.31], [3.25, 0.82, 9.22], [8.19, 9.09, 3.52], [0.37, 1.04, 1.68], [3.04, 7.1, 8.41], [4.76, 9.98, 6.09], [6.9, 5.28, 0.24]], "Zn": [[5.71, 10.3, 10.12], [0.51, 1.22, 4.86], [8.5, 0.55, 2.3], [8.71, 2.64, 0.82], [6.34, 0.49, 7.79], [0.7, 9.53, 3.2], [10.57, 4.96, 0.71], [6.86, 3.41, 2.96], [4.24, 5.83, 0.44], [1.92, 6.26, 2.1], [5.29, 3.0, 9.95], [7.3, 0.81, 4.95]]}}, "density": {"method": "The volume that VASP's r²SCAN+rVV10 gave after the learned potential's quench.", "known_error": "It was 4% from the measured density (root mean square) in 45 oxide glasses and dense films.", "g_per_cm3": 2.9}, "thermal_conductivity": {"method": "Calculated by the harmonic theory of Allen and Feldman, in r²SCAN+rVV10 without spin, by our plane-wave PAW DFT code. That relaxed the cell's atoms again at its volume, to 0.003 eV/Å, and found its force constants by perturbation theory, at 500 eV and Γ. They were interpolated to 4×4×4 wavevectors, with the long-ranged forces of the Born charges. A mode's diffusivity sums its couplings to the others by the heat flux, and we gave that sum's delta function a Gaussian's standard deviation of 1.3 meV, which is four spacings of the lower half of the modes. The modes have Bose–Einstein statistics, and the structure is frozen at every temperature. Anharmonicity, the long free paths of sound waves, any electrons' heat and a film's interfaces are left out.", "known_error": "It usually reads low, and it failed its check on films. For about 55 bulk oxide glasses at room temperature, it gave a median 0.8 of the measured value, and 0.65 to 1.1 for eight in ten. About a quarter of those were measured as diffusivities, which we multiplied by our own heat capacities. For 19 oxide and nitride films the median was 0.8 too, but that range was 0.5 to 1.6, and it predicted the changes between one laboratory's films no better than assuming none. In–Zn and In–Ga–Zn oxides read 0.45 to 0.75, and no oxide of Hf or Zr could be checked. Other temperatures are nearly unchecked, and the cold values can be much lower still, as Si₃N₄'s was at 100 K.", "at_300_k_w_per_m_k": 0.757, "along_x_y_and_z_at_300_k_w_per_m_k": [0.759, 0.741, 0.772], "by_temperature_w_per_m_k": {"100 K": 0.416, "150 K": 0.553, "200 K": 0.645, "250 K": 0.709, "300 K": 0.757, "400 K": 0.823, "500 K": 0.864, "600 K": 0.891}}, "dielectric_response": {"method": "Perturbation theory in r²SCAN+rVV10 by our DFT code, on a shifted 2×2×2 mesh, with the ions' part from the harmonic modes at Γ. One soft mode can dominate that part in a cell.", "known_error": "These weren't themselves checked against measurements. In 356 oxide cells both constants were a median 2% above those of a method in VASP, whose static constant erred by about 25% against measured oxides. That one was 1.6 to 1.8 times too high for five of nine films with much La or Zr, and only 0.4 to 0.6 of the four highest measured constants, those of Nb₂O₅, SrTa₂O₆, LaLuO₃ and a bismuth borate.", "electronic_dielectric_constant": 2.44, "static_dielectric_constant": 5.23, "mean_born_charges_e": {"O": -1.69, "Si": 3.25, "Zn": 1.97}}, "run_times": ["r²SCAN+rVV10 relaxation, perturbation theory with a field and Allen–Feldman sums in our DFT code (102 atoms): 490 s on 16 vCPUs (AMD EPYC)."]}